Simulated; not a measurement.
{"formula": "Na2IrF6", "space_group": "P4_2/mnm", "property": "Bader charges", "method": {"name": "r²SCAN, with Bader's analysis of the density", "program": "our DFT code", "known_error": "In our tests on over 100 crystals, our DFT code's and VASP's mean charges of an element differed by 0.01 e in the median, and by about 0.3 e at most, in perchlorates, where our DFT code's match a calculation with all the electrons."}, "notes": ["A Bader charge is not an oxidation state: in a salt it's usually smaller, and in an alloy it also counts how the atoms share the space.", "Our own script averages the atoms' charges, and gives any maximum of the density on a bond between two like atoms of a non-metal or metalloid to those atoms.", "The values leave out spin–orbit coupling.", "The remaining notes are on the crystal's structure and ground state.", "The magnetic orders were compared without spin–orbit coupling, which is strong on Ir, and can change which is lowest.", "r²SCAN can choose the wrong magnetic order, or give one to a crystal that really has none."], "caution": "The crystal's structure or ground state is in some doubt; see the notes after the results.", "values": {"mean_charges_e": {"Na": 0.91, "Ir": 2.18, "F": -0.67}, "mean_basin_volumes_Å3": {"Na": 8.2, "Ir": 12.3, "F": 16.0}}, "structure": {"cell": {"a": 4.983, "c": 10.082}, "sites": [["Na", "4e", 0, 0, 0.3338], ["Ir", "2a", 0, 0, 0], ["F", "4f", 0.2735, 0.2735, 0], ["F", "8j", 0.3155, 0.3155, 0.3549]], "relaxed_in": "r²SCAN", "starting_structure": "a calculated one from the Open Quantum Materials Database"}, "ground_state": {"method": "r²SCAN", "program": "our DFT code", "energy_above_hull_meV_per_atom": 0, "magnetic_order": "ferromagnetic", "kind_of_order_is_decided_in_this_method": false}, "notes_on_the_results": {"notes": ["The remaining notes are on the crystal's structure and ground state.", "The magnetic order is undecided, since the lowest states are too close to rank with confidence.", "Without a U, the gap in r²SCAN of a compound with moments on an open d shell can be several times too narrow."]}, "run_times": {"this_property": ["Our DFT code, r²SCAN single point with Bader charges (18 atoms, 144 k-points, spin-polarised): 45 s on 4 vCPUs (AMD EPYC)."]}}